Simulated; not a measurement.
{"formula": "NiZrTeO6", "space_group": "P-31c", "property": "effective masses", "method": {"name": "r²SCAN+U without spin–orbit coupling or phonons, as the bare bands' conductivity masses, averaged over each edge's carriers at 300 K", "program": "The DFT code and BoltzTraP2 26.3.1"}, "notes": ["A carrier's mass is the harmonic mean over directions.", "The distance to the next band is the least at one k-point, among the states within 0.1 eV of the edge.", "The moments are held in their order, which a real crystal may have lost at 300 K. Another order, even of nearly the same energy, can halve or double a heavy mass.", "These masses can depend strongly on the U, and with the same U two codes differed by a quarter in one of our tests. Real carriers in such a crystal may hop as small polarons, which are left out.", "Coordinates of k are in the reciprocal axes of the conventional cell.", "The remaining notes are on the crystal's structure and ground state.", "In our tests on oxides of divalent Mn or Ni, the gap in r²SCAN with a U was mostly too narrow, by up to 1.8 eV.", "r²SCAN+U can choose the wrong magnetic order, or give one to a crystal that really has none."], "caution": "Some of these results are doubtful; see the notes after them.", "values": {"electron_mass_mₑ": 0.64, "electron_masses_by_direction_mₑ": {"in the ab plane": 0.55, "along c": 0.95}, "electron_density_of_states_mass_mₑ": 0.61, "effective_density_of_conduction_states_at_300_K_per_cm3": 1.2e+19, "conduction_bottom_at": "Γ", "distance_to_the_next_conduction_band_of_its_spin_eV": 0.2, "hole_mass_mₑ": 3.3, "hole_masses_by_direction_mₑ": {"in the ab plane": 7.1, "along c": 1.6}, "hole_density_of_states_mass_mₑ": 9.6, "effective_density_of_valence_states_at_300_K_per_cm3": 7.4e+20, "valence_top_at": "near k = (0.62, −0.29, 0.27)", "distance_to_the_next_valence_band_of_its_spin_eV": 0.1}, "structure": {"cell": {"a": 5.272, "c": 8.773}, "sites": [["Ni", "2b", 0, 0, 0], ["Zr", "2c", "1/3", "2/3", 0.25], ["Te", "2d", "2/3", "1/3", 0.25], ["O", "12i", 0.0247, 0.36, 0.6303]], "relaxed_in": "r²SCAN+U (U = 2.4 eV on Ni)", "starting_structure": "a calculated one from the Alexandria database"}, "ground_state": {"method": "r²SCAN+U", "program": "dft", "energy_above_hull_meV_per_atom": 141, "magnetic_order": "antiferromagnetic"}, "notes_on_the_results": {"on_the_method": {"known_error": "We have no test on magnets or on bands as narrow as its holes', whose masses depend strongly on the functional and the U, and whose real carriers often hop as small polarons."}}, "run_times": {"this_property": ["r²SCAN+U single point with band energies, 6 runs (18 atoms, 245 k-points, spin-polarised): from 9 s (bands at 1 k-point) to 54 s (bands at 320 k-points) on 16 vCPUs (AMD EPYC), summing to 3.0 min.", "BoltzTraP2, band interpolation and Boltzmann transport (18 atoms, 10 bands, 573 irreducible k-points): 9 s on 4 vCPUs (AMD EPYC).", "Together these used 49 vCPU-minutes."]}}